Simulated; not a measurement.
{"material": "amorphous Ca₀.₇Si₀.₃O₁.₃ on 4H-SiC", "family": "amorphous insulators on GaN and silicon carbide", "design": {"channel": "4H-SiC", "host": "Ca", "guest": "Si", "share": 0.3, "nitrogen": 0}, "what": "one cell of amorphous Ca₀.₇Si₀.₃O₁.₃", "formula": "Ca35O65Si15", "method": "Quenched from the melt with the learned potential PET-MAD, which also gave the vibrations, and relaxed with its cell in r²SCAN (our DFT code). The gap with vibrations is from one snapshot, so its difference from the gap at rest is noisy. A gap is at Γ. It passes over one filled level for every 20 anions, and up to as many empty ones that are spread over fewer than ten atoms. Our DFT code is version 0.2.0, and VASP is version 6.6.1, in our patched build r10. PET-MAD gives forces in two ways, as the gradient of its energy and by a quicker direct prediction, which needn't agree with it. This cell was quenched with the gradient, and the glasses in the method's own check against measurements with the direct forces. The optical permittivity is from r²SCAN in VASP.", "check_against_measurements": {"summary": "Barriers for holes were compared with 18 photoemission values from three groups, mostly of simple oxides on GaN. A change of insulator within one group's values was 0.63 eV off, against 1.03 eV for predicting no change, but among the metal oxides alone it was hardly better than predicting no change. Barriers for electrons failed the same check (1.6 eV off, no better than no change), and oxynitrides, the interface's own dipole and the other properties are unchecked.", "properties": {"barrier for holes": {"bar": "missed, with an error in a change of 0.63 eV, where 0.5 was allowed and predicting no change gives 1.03", "least_change_taken_as_resolved": "0.65 eV"}}, "failed": {"barrier for electrons": "an error in a change of 1.63 eV, against a bar of 0.50 and 1.60 for predicting no change"}}, "known_limit": "Against 12 measured cases on GaN and SiC, ten of this method's conduction edges were within about 0.8 eV, as often high as low. MgO's was about 3 eV too low, and that of an oxide of Al and Ti 1.5 eV too high. So a change in the barrier for electrons between insulators was no better than predicting none.", "caveats": ["By our own rule, a cell is partly crystallised if its cations' strongest Bragg peak is over half a perfect crystal's. Glassy ones have 0.15 to 0.4 of it, and some lie between.", "The hybrid's gaps of these glasses can miss those of real films by about 2 eV either way. Silica's is 9.9 eV against a measured 8.9 (Afanas'ev and Stesmans, 2000), and MgO's barriers on GaN are 2.3 eV for holes and 0.1 for electrons, against a measured 1.2 and 2.8 (Supardan and colleagues, 2019)."], "quench_ps": 14.1, "partly_crystallised": false, "density_g_cm3": 2.783, "optical_permittivity_zz": 2.794, "gap_ev": {"r2scan": 3.785, "hse06": 4.754, "dielectric_dependent_pbe0": 6.433, "dielectric_dependent_pbe0_with_vibrations": 6.422}, "cations": {"Ca": {"anions_around": 5.686, "median_bond_angstrom": 2.373}, "Si": {"anions_around": 4.0, "median_bond_angstrom": 1.635}}, "largest_force_left_ev_angstrom": 0.024, "structure_from_learned_potential": {"lattice_angstrom": [[11.968, 0.0, 0.0], [0.0, 11.968, 0.0], [0.0, 0.0, 11.968]], "sites_fractional": [["O", 0.8819, 0.8444, 0.3789], ["O", 0.0982, 0.1196, 0.6831], ["Si", 0.7648, 0.6098, 0.4006], ["O", 0.751, 0.2844, 0.7068], ["Ca", 0.5019, 0.2773, 0.9239], ["Ca", 0.288, 0.1637, 0.7417], ["Ca", 0.8221, 0.4845, 0.1897], ["Ca", 0.4541, 0.1492, 0.2184], ["O", 0.1543, 0.4078, 0.3854], ["Si", 0.035, 0.1007, 0.803], ["O", 0.1033, 0.6727, 0.2275], ["Ca", 0.331, 0.7758, 0.7978], ["Si", 0.3445, 0.0588, 0.4651], ["O", 0.028, 0.145, 0.1652], ["Ca", 0.8828, 0.2236, 0.2633], ["Ca", 0.7084, 0.0398, 0.1136], ["Ca", 0.5597, 0.6411, 0.2181], ["O", 0.2333, 0.3193, 0.6557], ["O", 0.6256, 0.512, 0.6428], ["Ca", 0.8031, 0.8909, 0.8548], ["O", 0.7138, 0.1808, 0.5083], ["Ca", 0.4997, 0.6598, 0.5164], ["O", 0.9561, 0.2109, 0.819], ["Ca", 0.0699, 0.7638, 0.0611], ["O", 0.6564, 0.0218, 0.7265], ["O", 0.8063, 0.2139, 0.0357], ["Ca", 0.2313, 0.9891, 0.0121], ["Si", 0.5148, 0.4353, 0.632], ["O", 0.4029, 0.5051, 0.597], ["O", 0.5877, 0.195, 0.0823], ["O", 0.4094, 0.0175, 0.3546], ["O", 0.4922, 0.124, 0.8248], ["O", 0.9328, 0.9955, 0.5309], ["Ca", 0.5196, 0.9159, 0.6226], ["O", 0.8698, 0.7768, 0.0075], ["O", 0.7342, 0.6271, 0.0964], ["O", 0.3737, 0.597, 0.8555], ["O", 0.8465, 0.8028, 0.7008], ["O", 0.8661, 0.575, 0.914], ["Ca", 0.5994, 0.3427, 0.3476], ["Ca", 0.0154, 0.2444, 0.0059], ["Ca", 0.8169, 0.3381, 0.8666], ["Si", 0.6939, 0.2816, 0.0768], ["Si", 0.2854, 0.278, 0.0333], ["O", 0.1038, 0.9373, 0.1303], ["O", 0.2642, 0.1642, 0.4324], ["O", 0.7267, 0.3251, 0.2014], ["O", 0.6116, 0.7615, 0.6179], ["Ca", 0.5753, 0.2003, 0.6518], ["O", 0.5164, 0.4622, 0.2286], ["Ca", 0.0084, 0.6963, 0.3872], ["Ca", 0.0066, 0.8734, 0.6677], ["Si", 0.0264, 0.3656, 0.4088], ["O", 0.4164, 0.0873, 0.5779], ["O", 0.4843, 0.904, 0.823], ["O", 0.6179, 0.1368, 0.3114], ["O", 0.2447, 0.8074, 0.9697], ["O", 0.4805, 0.666, 0.0541], ["Ca", 0.7581, 0.8217, 0.53], ["Ca", 0.7335, 0.6562, 0.7055], ["O", 0.4393, 0.7183, 0.3414], ["Si", 0.9876, 0.5087, 0.945], ["O", 0.4913, 0.3682, 0.7507], ["Ca", 0.5575, 0.8218, 0.001], ["O", 0.3098, 0.1549, 0.0898], ["O", 0.1731, 0.7551, 0.474], ["O", 0.0268, 0.2285, 0.3975], ["O", 0.7171, 0.4826, 0.3878], ["Ca", 0.7988, 0.7935, 0.2063], ["O", 0.9479, 0.997, 0.7952], ["O", 0.0234, 0.0037, 0.3276], ["O", 0.3909, 0.3634, 0.0722], ["Ca", 0.0524, 0.3303, 0.6865], ["Ca", 0.2673, 0.6713, 0.3227], ["O", 0.9587, 0.4006, 0.294], ["O", 0.3749, 0.7942, 0.5839], ["Ca", 0.82, 0.1162, 0.6659], ["O", 0.6436, 0.9695, 0.4671], ["O", 0.949, 0.4261, 0.0482], ["O", 0.2991, 0.5193, 0.199], ["Si", 0.2473, 0.8314, 0.5588], ["Ca", 0.3118, 0.4466, 0.7687], ["Ca", 0.1035, 0.4888, 0.179], ["Si", 0.6875, 0.0868, 0.4153], ["Ca", 0.3129, 0.3504, 0.4886], ["Ca", 0.7727, 0.4046, 0.5602], ["Ca", 0.183, 0.2291, 0.2673], ["O", 0.813, 0.0599, 0.356], ["O", 0.8833, 0.9722, 0.157], ["O", 0.6696, 0.7058, 0.3771], ["Si", 0.7904, 0.6699, 0.9811], ["Ca", 0.5354, 0.8758, 0.3324], ["O", 0.1885, 0.8407, 0.6811], ["O", 0.8225, 0.6275, 0.5222], ["Ca", 0.3004, 0.6334, 0.0224], ["O", 0.3699, 0.315, 0.2858], ["O", 0.5292, 0.3429, 0.531], ["O", 0.8575, 0.6293, 0.3014], ["O", 0.2499, 0.9614, 0.5036], ["O", 0.1289, 0.0974, 0.8997], ["Ca", 0.5464, 0.558, 0.9263], ["Si", 0.9107, 0.9729, 0.3988], ["O", 0.6486, 0.986, 0.9415], ["O", 0.9677, 0.3963, 0.5272], ["O", 0.3013, 0.2827, 0.8991], ["Si", 0.0086, 0.0114, 0.1859], ["O", 0.0891, 0.5848, 0.9907], ["O", 0.6613, 0.3772, 0.9826], ["Ca", 0.1016, 0.0921, 0.4986], ["Si", 0.5691, 0.0122, 0.8339], ["Si", 0.3924, 0.421, 0.2011], ["O", 0.6287, 0.8744, 0.1696], ["O", 0.0086, 0.435, 0.8347], ["O", 0.6887, 0.7038, 0.8947], ["O", 0.1717, 0.3248, 0.0885]]}, "structure_after_r2scan": {"lattice_angstrom": [[11.92, 0.022, -0.067], [0.022, 12.171, 0.26], [-0.067, 0.26, 11.787]], "sites_fractional": [["O", 0.8882, 0.8455, 0.3813], ["O", 0.1036, 0.115, 0.6893], ["Si", 0.7692, 0.6147, 0.3991], ["O", 0.7456, 0.2865, 0.7015], ["Ca", 0.5009, 0.2783, 0.9198], ["Ca", 0.2924, 0.1686, 0.7401], ["Ca", 0.8198, 0.4872, 0.1949], ["Ca", 0.4541, 0.1463, 0.2214], ["O", 0.1543, 0.4036, 0.3811], ["Si", 0.0332, 0.1009, 0.8075], ["O", 0.1139, 0.6696, 0.2209], ["Ca", 0.3327, 0.7757, 0.799], ["Si", 0.3449, 0.054, 0.4663], ["O", 0.0289, 0.1432, 0.1617], ["Ca", 0.8848, 0.223, 0.2598], ["Ca", 0.7086, 0.0439, 0.1145], ["Ca", 0.5624, 0.6357, 0.2294], ["O", 0.2326, 0.3228, 0.6527], ["O", 0.6205, 0.5134, 0.6402], ["Ca", 0.7948, 0.8912, 0.8525], ["O", 0.7146, 0.1732, 0.5082], ["Ca", 0.4989, 0.6602, 0.5319], ["O", 0.9544, 0.2115, 0.8121], ["Ca", 0.0683, 0.7665, 0.0559], ["O", 0.6556, 0.0245, 0.7277], ["O", 0.8061, 0.2193, 0.0348], ["Ca", 0.2329, 0.988, 0.0157], ["Si", 0.5144, 0.4326, 0.6254], ["O", 0.4003, 0.5011, 0.5876], ["O", 0.5881, 0.1993, 0.0821], ["O", 0.4127, 0.0115, 0.3591], ["O", 0.4905, 0.1265, 0.825], ["O", 0.9352, 0.9922, 0.534], ["Ca", 0.5257, 0.9161, 0.6241], ["O", 0.8659, 0.7757, 0.0118], ["O", 0.7257, 0.6265, 0.0989], ["O", 0.3764, 0.5932, 0.8617], ["O", 0.8485, 0.7985, 0.7066], ["O", 0.8569, 0.5814, 0.9134], ["Ca", 0.5991, 0.342, 0.3404], ["Ca", 0.0126, 0.25, 0.0022], ["Ca", 0.8115, 0.3382, 0.8604], ["Si", 0.6936, 0.2853, 0.0759], ["Si", 0.2822, 0.2778, 0.0302], ["O", 0.103, 0.9345, 0.1326], ["O", 0.2657, 0.1594, 0.4287], ["O", 0.729, 0.3264, 0.2006], ["O", 0.6162, 0.7623, 0.6223], ["Ca", 0.5749, 0.1997, 0.6468], ["O", 0.522, 0.4605, 0.2057], ["Ca", 0.0216, 0.7067, 0.3777], ["Ca", 0.0077, 0.8747, 0.6814], ["Si", 0.0264, 0.3609, 0.4071], ["O", 0.4173, 0.0843, 0.5793], ["O", 0.4824, 0.9091, 0.8248], ["O", 0.6192, 0.1386, 0.3103], ["O", 0.2414, 0.8107, 0.9662], ["O", 0.4722, 0.6764, 0.0673], ["Ca", 0.764, 0.8178, 0.532], ["Ca", 0.7344, 0.6517, 0.7147], ["O", 0.445, 0.7086, 0.3509], ["Si", 0.9786, 0.5124, 0.9439], ["O", 0.4863, 0.3591, 0.7414], ["Ca", 0.5536, 0.826, 0.0061], ["O", 0.3069, 0.1567, 0.0926], ["O", 0.1883, 0.7506, 0.4648], ["O", 0.0283, 0.2263, 0.3982], ["O", 0.7106, 0.4951, 0.3764], ["Ca", 0.7967, 0.798, 0.2095], ["O", 0.9446, 0.9997, 0.8009], ["O", 0.0271, 0.0044, 0.3289], ["O", 0.3881, 0.3622, 0.0646], ["Ca", 0.0528, 0.3351, 0.6888], ["Ca", 0.2761, 0.656, 0.3242], ["O", 0.9568, 0.3967, 0.2909], ["O", 0.3795, 0.7965, 0.5902], ["Ca", 0.8215, 0.1226, 0.667], ["O", 0.6476, 0.9654, 0.4665], ["O", 0.9455, 0.4306, 0.0522], ["O", 0.301, 0.5125, 0.1953], ["Si", 0.2502, 0.8263, 0.5563], ["Ca", 0.3148, 0.4499, 0.7642], ["Ca", 0.1023, 0.4879, 0.1773], ["Si", 0.6899, 0.0836, 0.4148], ["Ca", 0.3135, 0.3472, 0.483], ["Ca", 0.7704, 0.4143, 0.557], ["Ca", 0.1806, 0.2256, 0.2641], ["O", 0.8151, 0.0589, 0.3544], ["O", 0.8838, 0.9724, 0.1563], ["O", 0.6817, 0.7167, 0.3703], ["Si", 0.7848, 0.6734, 0.9837], ["Ca", 0.5375, 0.8686, 0.3368], ["O", 0.1849, 0.8233, 0.6765], ["O", 0.8165, 0.6185, 0.5283], ["Ca", 0.295, 0.6363, 0.0251], ["O", 0.3815, 0.314, 0.2853], ["O", 0.5348, 0.3468, 0.5237], ["O", 0.8679, 0.6313, 0.3041], ["O", 0.2491, 0.9585, 0.5062], ["O", 0.1212, 0.0997, 0.9119], ["Ca", 0.5459, 0.5587, 0.9578], ["Si", 0.9141, 0.9722, 0.4002], ["O", 0.6465, 0.9883, 0.9453], ["O", 0.9662, 0.3906, 0.5247], ["O", 0.2967, 0.2824, 0.8942], ["Si", 0.0097, 0.0111, 0.1845], ["O", 0.0812, 0.5888, 0.9837], ["O", 0.6588, 0.3807, 0.978], ["Ca", 0.1028, 0.0894, 0.5029], ["Si", 0.5665, 0.0156, 0.8351], ["Si", 0.3959, 0.4174, 0.1925], ["O", 0.627, 0.8811, 0.1721], ["O", 0.9942, 0.4365, 0.8355], ["O", 0.6816, 0.712, 0.8978], ["O", 0.1698, 0.326, 0.0855]]}, "run_times": ["r²SCAN and HSE06 on the channel's crystal in our DFT code (8 atoms): 8 s on 16 vCPUs (Intel Xeon).", "melt and quench of the insulator on the channel with PET-MAD, 10 runs (286 atoms): 1,380 to 2,929 s each on 16 vCPUs (AMD EPYC).", "r²SCAN relaxation of the stack in our DFT code, 10 runs (382 atoms): 188 to 644 s each on 16 vCPUs (AMD EPYC, Intel Xeon).", "melt, quench and vibrations of the glass with PET-MAD, on its energy's gradient, 6 runs (115 atoms): 4,352 to 6,070 s each on 4 vCPUs (AMD EPYC).", "r²SCAN relaxation of the glass in our DFT code, 6 runs (115 atoms): 104 to 885 s each on 16 vCPUs (AMD EPYC, Intel Xeon).", "levels of the glass in our DFT code, once with HSE06 and twice with dielectric-dependent PBE0, 6 runs (115 atoms): 193 to 770 s each on 16 vCPUs (AMD EPYC, Intel Xeon)."]}